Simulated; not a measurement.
{"formula": "Na5Dy4Si4O16F", "space_group": "I-4", "property": "large polarons", "method": {"name": "r²SCAN, by Fröhlich's model and Feynman's solution of it, from the band masses, the Born charges and the vibrations at Γ", "program": "our DFT code", "known_error": "In our tests on six simple semiconductors and halides, the electrons' coupling lay within 20% of the value that follows from measurements in five (listed by Devreese, arXiv:cond-mat/0004497) and was half of it in CuCl (whose measured phonon we took from memory), and holes, edges of d or f bands and compounds of Pb, Bi or Po weren't tested; none of those tests used our PAW files with 4f in the core."}, "notes": ["With 4f held in the core, the band edges are those of the other electrons, and the real crystal may have a 4f level between them.", "Masses are in electron masses, at the polar phonons' energy from each band edge, and α is the Fröhlich coupling. The model leaves out short-range forces, which can trap a carrier whatever its α.", "Here k is in the reciprocal vectors of the cell that is given.", "The remaining notes are on the crystal's structure and ground state.", "Dy is calculated as trivalent, with its 4f electrons held in the core, so their moment and levels are left out. Its PAW file is pslibrary's, regenerated with an added f projector that was set by agreement with VASP.", "The gap in r²SCAN is usually too narrow, but the 4f levels that are left out, above all Pr's and Tb's, can really lie inside a wide gap, and make the real one narrower still."], "structure": {"cell": {"a": 11.538, "c": 5.396}, "sites": [["Na", "2a", 0, 0, 0], ["Na", "8g", 0.0891, 0.3946, 0.4897], ["Dy", "8g", 0.1155, 0.8179, 0.4759], ["Si", "8g", 0.1039, 0.247, 0.9888], ["O", "8g", 0.0336, 0.2071, 0.7414], ["O", "8g", 0.0488, 0.1853, 0.2322], ["O", "8g", 0.1097, 0.3873, 0.0179], ["O", "8g", 0.2034, 0.7636, 0.0676], ["F", "2b", 0, 0, 0.5]], "relaxed_in": "r²SCAN", "starting_structure": "a calculated one from the Materials Project"}, "values": {"electron_frohlich_coupling": 2.84, "electron_polaron_binding_meV": 167, "electron_polaron_mass_m_e": 0.92, "hole_frohlich_coupling": 10.6, "hole_polaron_binding_meV": null, "hole_polaron_mass_m_e": null, "mean_longitudinal_polar_phonon_meV": 57}, "ground_state": {"method": "r²SCAN", "program": "our DFT code", "energy_above_hull_meV_per_atom": 0, "magnetic_order_without_4f_moments": "none"}, "notes_on_the_results": {"notes": ["ε∞ is 2.97 and ε₀ is 11.3, and 1/ε∞ − 1/ε₀, as a mean over directions, is 0.247. The longitudinal polar modes that screen most lie between 32 and 127 meV. One mean stands for them only roughly.", "Electrons, at Γ: the conductivity mass is 0.51, and α uses ⟨√m⟩² = 0.50. Summed over the polar modes, α is 2.84, and with a mean phonon of 57 meV the length √(ħ/2mω) is 11.5 Å. The polaron is bound by 167 meV, and its mass is 0.92.", "Holes, at a point near k = (0, 0, 0.18): the conductivity mass is 8.6, and α uses ⟨√m⟩² = 7.2. Summed over the polar modes, α is 10.60, and with a mean phonon of 57 meV the length √(ħ/2mω) is 3.0 Å. The polaron is bound by 845 meV, and its mass is 1500. With the band's anisotropy, the coupling adds to the polaron's mass, to first order, as α = 12.12 would in a round band. By direction and band, the masses run from about 3.9 to 13 or more, so one mass stands for them only roughly. The polaron's binding and mass count as no value, since so strongly coupled a carrier may well trap itself and hop, which a large polaron's model doesn't describe. Many carriers would lie further from the edge than the band was followed, so the conductivity mass and the polaron's mass are rough.", "Each band within 0.12 eV of an edge is calculated out to 0.4 Å⁻¹ from it, and interpolated smoothly between the calculated directions. The conductivity mass is from the carriers' mean squared speed in those bands, by Boltzmann's weights. Their kT is set to two fifths of the phonons' energy, so that a parabolic band's current would be carried at that energy.", "For the coupling and the range of masses, a band is taken as a parabola in each direction, which understates α and the polaron's mass where it flattens further out. Where it doesn't reach the phonons' energy, the parabola is fitted where it comes nearest to that, and is rough. In the coupling, a split-off band counts by its Boltzmann factor at 300 K, or is left out if it's over 0.04 eV away and flat in some direction. A polaron's mass is the conductivity mass times the factor that Feynman's whole solution gives for the ellipsoid that best fits its band."]}, "run_times": {"this_property": ["Our DFT code, r²SCAN DFPT Γ-point phonons, permittivity and Born charges with their ground state (30 atoms, 24 k-points): 22 min on 16 vCPUs (Intel Xeon).", "Our DFT code, r²SCAN single point with band energies, 2 runs (30 atoms, 24 k-points): 29 s (bands at 49 k-points) and 33 s (bands at 99 k-points) on 16 vCPUs (Intel Xeon).", "Our DFT code, r²SCAN single point with band energies (30 atoms, 24 k-points, bands at 1 k-point): 17 s on 4 vCPUs (Intel Xeon).", "Together these used 6.3 vCPU-hours."]}}